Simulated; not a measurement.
{"formula": "Y4Sb2PSe", "space_group": "P2/m", "property": "Bader charges", "method": {"name": "r²SCAN+rVV10, with Bader's analysis of the density", "program": "our DFT code", "known_error": "In our tests on over 100 crystals, our DFT code's and VASP's mean charges of an element differed by 0.01 e in the median, and by about 0.3 e at most, in perchlorates, where our DFT code's match a calculation with all the electrons."}, "notes": ["A Bader charge is not an oxidation state: in a salt it's usually smaller, and in an alloy it also counts how the atoms share the space.", "Our own script averages the atoms' charges, and gives any maximum of the density on a bond between two like atoms of a non-metal or metalloid to those atoms.", "Electrons between the atoms, as in an electride, count as an atom's unless the density has a maximum there.", "The values leave out spin–orbit coupling."], "values": {"mean_charges_e": {"Y": 1.76, "Sb": -1.76, "P": -1.99, "Se": -1.53}, "mean_basin_volumes_Å3": {"Y": 16.1, "Sb": 39.8, "P": 33.0, "Se": 32.8}}, "structure": {"cell": {"a": 7.274, "b": 4.195, "c": 7.289, "beta": 109.33}, "sites": [["Y", "2m", 0.2362, 0, 0.7311], ["Y", "2n", 0.2456, 0.5, 0.2637], ["Sb", "1a", 0, 0, 0], ["Sb", "1e", 0.5, 0.5, 0], ["P", "1f", 0, 0.5, 0.5], ["Se", "1g", 0.5, 0, 0.5]], "relaxed_in": "r²SCAN+rVV10", "starting_structure": "a calculated one from the Alexandria database"}, "ground_state": {"method": "r²SCAN+rVV10", "program": "our DFT code", "energy_above_hull_meV_per_atom": 43, "magnetic_order": "none"}, "run_times": {"this_property": ["Our DFT code, r²SCAN+rVV10 single point with Bader charges (8 atoms, 420 k-points): 14 s on 16 vCPUs (AMD EPYC)."]}}